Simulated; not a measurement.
{"reaction": "[In(H₂O)₆]³⁺ + C₃H₄N₂ ⇌ [In(C₃H₄N₂)(H₂O)₅]³⁺ + H₂O", "what": "Binding of C₃H₄N₂, to give In(III) with 1 × pyrazole, at a net charge of +3", "ligand": {"name": "pyrazole", "as_a_neutral_molecule": "C₃H₄N₂", "SMILES_without_its_movable_protons,_and_with_its_donors_numbered": "c1cc[n-:1][n:2]1"}, "about": "An equilibrium in water at 25 °C and infinite dilution, of the sort that decides what wet etches, cleans and polishes dissolve and keep in solution. A complex here has one central atom, and is given in its lowest form found, with whatever number of bound waters that has. Ions and ligands are crossed to fill series, so many of these species would really precipitate, polymerise or react further, or form too slowly to be seen, and none of that is considered.", "series": ["Binding of C₃H₄N₂, to give M(III) with 1 × pyrazole, at a net charge of +3", "Binding of L, with a charge of 0, to give In(III) with 1 × L, at a net charge of +3", "Binding of C₃H₄N₂, to give In(III) with n × pyrazole, at a net charge of +3"], "method": {"solvent": "There are two models of the water, both inside a continuum. The fuller one gives each solute 12 explicit outer waters, beyond any that are bound to its centre. The other has no outer waters. The continuum has no hydrogen bonds, and hydrates small or highly charged ions too weakly, so without outer waters a reaction that neutralises charge is often too favourable by many powers of ten.", "structures": "The learned potential OrbMol-v2, with a cheap continuum and corrections from DFT, searched the number of bound waters, the donors, the protons' places, the shape and the conformation. The lowest forms were then relaxed in B3LYP-D4 by PySCF, in C-PCM water with SMD's radii, with def2-SVP on H to F, def2-TZVP on heavier atoms (less the main groups' f functions), and diffuse functions on N, chalcogens and halogens. They were ranked by their free energy in ωB97M-V, the main method, less 8 kJ/mol for each bound water, which is our estimate of its gain from outer waters. The lowest was given outer waters, as were any close second and any likely form with one or two more bound waters, which may last only among outer ones. The lowest of those was then taken, by that method and the potential's vibrations, or by DFT's own where those were in doubt. It's used in every method. The model with no outer waters uses the form from which that cluster was begun, which needn't be its own lowest. Except under its clusters, a species is described below as it is with no outer waters.", "outer_waters": "The learned potential searched about 250 arrangements of the outer waters on that form, and B3LYP-D4 relaxed the whole of the likeliest cluster in which the solute keeps its protons and ligands. Its vibrations are from one-sided differences of DFT's forces, less the potential's estimate of their anharmonic error. A solute X has the chemical potential of X(H₂O)₁₂, less that of (H₂O)₁₂ at a twelfth of the liquid's concentration. One minimum so stands for the liquid's many arrangements. Bound waters may come off as it relaxes, which leaves more than 12 outer ones, and those further ones are subtracted at water's own chemical potential. The solute's conformation isn't searched again among the waters, so it may keep an inner hydrogen bond that they would really open. A free ligand, or an ion with only water's ligands, usually has the mean of two or three independent searches. Any CCSD(T) value with outer waters is ωB97M-V's, plus what CCSD(T) changes in the reaction without them, in which each proton is for this counted as H₃O⁺ less H₂O. There is none if a species has another form among the waters.", "free_energies": "All methods share the terms for nuclear motion: a rigid rotor with B3LYP-D4's unscaled harmonic vibrations, from differences of its forces, with Grimme's free-rotor entropy for modes under about 100 cm⁻¹. Small imaginary wavenumbers, which waters' nearly free turns often give, count as real. The terms include the spin's multiplicity and the symmetry number, which for a complex and its clusters is that of its donors on the nearest ideal polyhedron, halved if it's chiral and its ligand isn't. A linear complex has the whole molecule's, if that is larger. Other forms, conformers and orbital degeneracy aren't counted. Solutes are at 1 mol/L, and water is the pure liquid.", "energies": "Final energies are single points by PySCF, in the def2-TZVPD basis with density fitting, in SMD's continuum of water at 25 °C, with SMD18's radii for Br and I and at least 2 Å for each metal. Elements past Kr have def2's scalar-relativistic core potentials, and there is no other relativity, no spin–orbit coupling and no counterpoise correction. The second continuum is C-PCM, with 1.2 times the van der Waals radii (1.32 Å for H, and at least 2.4 Å for metals) and no surface tensions. The values in a vacuum are on the same structures. There most ions with two or more negative charges don't bind their last electrons, which only the basis holds in. CCSD(T) is a composite estimate of its basis limit in a vacuum, with ωB97M-V's solvation energy added: Hartree–Fock in quadruple zeta, MP2's correlation extrapolated from triple and quadruple zeta (both by PySCF), and Psi4's DLPNO-CCSD(T) less its local MP2 in triple zeta, with its normal cut-offs, but for a tight one on pairs and looser ones on triples. The bases are jun-cc-pV(n+d)Z for H, B to F and Al to Cl, cc-pwCVnZ for the d block, and aug-cc-pwCVnZ less its highest diffuse shell for the heavier p block, with core potentials from Cu on. The d block's outer cores and the heavier p block's d shells are correlated, and other cores are frozen. On 14 small reactions of ours, the local approximation was 0.014 eV (0.6% of their mean size) from canonical CCSD(T) on average, and at most 0.04 eV (3%), and bound every complex a little too weakly.", "water": "With outer waters, a water molecule's chemical potential is the step from (H₂O)₁₂ to (H₂O)₁₃, by the means of about 16 searches of each. Without them, it's that of one molecule in the continuum, at 55.34 mol/L.", "properties": "Charges, spins and Wiberg's bond orders are of ωB97M-V's orbitals in SMD, in intrinsic atomic orbitals that are built on the free atoms' Hartree–Fock orbitals. The frontier levels are that calculation's too, where the lowest empty one is often a diffuse state, and the dipole is about the centre of mass.", "tests": "Of 464 species that were searched again with twice the starts, 13 came out over 14 kJ/mol lower with outer waters, which is 2.5 powers of ten in a constant, and 13 as much higher. The largest fall was 25 kJ/mol. Of 925 searches of outer waters on ions that had several, 1 ended over 25 kJ/mol above their middle one, or the lower of two. Such a stray is left out, but wouldn't be noticed in a complex with a ligand, which nearly always has only one. In 189 reactions with no outer waters, ωB97M-V/def2-QZVPPD was 2.9 kJ/mol from the main method on average (4.2% of their free energies' mean size). In 189 reactions with no outer waters, ωB97M-V by Psi4 was 0.9 kJ/mol from the main method on average (1.3% of their free energies' mean size).", "runs": "The runs below include those on rival forms, whose warnings needn't apply to the forms that are used."}, "doubts": ["Some of these results are doubtful; see the notes after them."], "results": [{"model": "with 12 outer waters", "equation": "[In(H₂O)₆]³⁺ + C₃H₄N₂ ⇌ [In(C₃H₄N₂)(H₂O)₅]³⁺ + H₂O", "known_error": "Against 553 binding constants that were measured, or follow from measured constants, ωB97M-V's values with 12 outer waters were 2.5 powers of ten off on average (50% of their mean size), with a mean error of +1.8. The other methods' average misses were: PBE0-D3(BJ) 3.3, r²SCAN-D4 2.9, CCSD(T) 2.5 (on 131). Between like-charged cases that differ only in the ion or the ligand, the 2741 changes were off by 67% of their measured mean size, and 92% of the 1754 of a power of ten or more had the right sign. Within one oxidation state, the 2708 changes were off by 67% of their measured mean size, and 92% of the 1736 of a power of ten or more had the right sign. The check of ωB97M-V, whose marks were 2 powers of ten, 50% and 85%, was missed. For the 270 with a ligand that we class, like this one, as binding by one donor, the mean error was +0.3, with a standard deviation of 1.9. For the 17 with this ion, the mean error was +0.4, with a standard deviation of 2.4. Too few have this case's charges or this ligand to give an error for those.", "scatter": "Independent searches of one solute's outer waters scatter by about 6 kJ/mol, which here is a standard deviation of about 1.4 in the value.", "log₁₀ K of binding": {"ωB97M-V": 2.5, "PBE0-D3(BJ)": 2.0, "r²SCAN-D4": 1.8, "CCSD(T)": 2.6}, "agreement": "The 4 methods agree in sign, and span 0.8, or 32% of ωB97M-V's value. They share the structures and the model of the water, whose errors aren't in that spread."}, {"model": "with no outer waters", "equation": "[In(H₂O)₆]³⁺ + C₃H₄N₂ ⇌ [In(C₃H₄N₂)(H₂O)₅]³⁺ + H₂O", "known_error": "Against 553 binding constants that were measured, or follow from measured constants, ωB97M-V's values with no outer waters were 9.3 powers of ten off on average (185% of their mean size), with a mean error of +9.3. The other methods' average misses were: PBE0-D3(BJ) 10.0, r²SCAN-D4 10.1, LC-ωPBE-D3(BJ) 10.4, CCSD(T) 9.1 (on 188). Between like-charged cases that differ only in the ion or the ligand, the 2741 changes were off by 121% of their measured mean size, and 93% of the 1754 of a power of ten or more had the right sign. Within one oxidation state, the 2708 changes were off by 120% of their measured mean size, and 93% of the 1736 of a power of ten or more had the right sign. The check of ωB97M-V, whose marks were 2 powers of ten, 50% and 85%, was missed. For the 270 with a ligand that we class, like this one, as binding by one donor, the mean error was +6.9, with a standard deviation of 5.1. For the 17 with this ion, the mean error was +11.2, with a standard deviation of 5.1. Too few have this case's charges or this ligand to give an error for those.", "log₁₀ K of binding": {"ωB97M-V": 3.0, "PBE0-D3(BJ)": 3.6, "r²SCAN-D4": 2.7, "LC-ωPBE-D3(BJ)": 4.1, "CCSD(T)": 3.1}, "agreement": "The 5 methods agree in sign, and span 1.4, or 47% of ωB97M-V's value. They share the structures and the model of the water, whose errors aren't in that spread.", "in_another_continuum": {"ωB97M-V in C-PCM": 5.9}}], "free_energy's_parts_kJ_per_mol": {"ωB97M-V energy in a vacuum": -185.6, "ωB97M-V SMD solvation": 151.1, "B3LYP-D4 nuclear motion, with spin and symmetry": 17.5, "total with no outer waters": -17.0, "ωB97M-V change to the model with outer waters": 2.7, "total with 12 outer waters": -14.3}, "species": [{"species": "[In(H₂O)₆]³⁺", "spin": "singlet", "coordination_number": 6, "shape": "octahedral", "bonds_to_the_centre": [{"donor": "H₂O", "B3LYP-D4_lengths_Å": [2.191, 2.192, 2.193, 2.193, 2.197, 2.199], "ωB97M-V_bond_orders": [0.33, 0.33, 0.33, 0.33, 0.33, 0.33]}], "ωB97M-V_charges_e": {"In": 1.79, "H₂O, on average": 0.2}, "most_positive_proton": {"on": "O", "ωB97M-V_charge_e": 0.451, "B3LYP-D4_bond_length_Å": 0.974}, "ωB97M-V_levels_eV": {"highest filled": -13.05, "lowest empty": -0.287}, "ωB97M-V_dipole_D": 6.04, "ωB97M-V_SMD_solvation_energy_kJ_per_mol": -1974.4, "CCSD_T1_diagnostic": 0.0109, "B3LYP-D4_zero_point_energy_kJ_per_mol": 389.9, "symmetry_number": 24, "searched": {"relaxations by the learned potential": 264, "constitutions ranked by DFT": 9, "forms that DFT began to relax": 6}, "other_forms": [{"form": "[In(H₂O)₇]³⁺", "spin": "singlet", "shape": "capped trigonal prismatic", "donors": {"H₂O": 7}, "free_energy_above_it_with_no_outer_waters_kJ_per_mol": {"ωB97M-V": 15.3, "PBE0-D3(BJ)": 21.7, "r²SCAN-D4": 11.4, "LC-ωPBE-D3(BJ)": 23.9}}, {"form": "[In(H₂O)₈]³⁺", "spin": "singlet", "shape": "square antiprismatic", "donors": {"H₂O": 8}, "free_energy_above_it_with_no_outer_waters_kJ_per_mol": {"ωB97M-V": 23.5, "PBE0-D3(BJ)": 35.5, "r²SCAN-D4": 18.6, "LC-ωPBE-D3(BJ)": 40.1}}], "forms_compared_with_outer_waters": {"about": "Each is from its own search, and as DFT left it. Their free energies are by ωB97M-V and the learned potential's vibrations, and are unsure by about 10 kJ/mol. ", "forms": [{"form": "[In(H₂O)₆]³⁺", "spin": "singlet", "shape": "octahedral", "donors": {"H₂O": 6}, "free_energy_kJ_per_mol": 0}, {"form": "[In(H₂O)₈]³⁺", "spin": "singlet", "shape": "dodecahedral", "donors": {"H₂O": 8}}]}, "its_clusters_with_outer_waters": [{"hydrogen_bonds_given_to_the_outer_waters": 12, "hydrogen_bonds_taken_from_them": 3, "ωB97M-V_charge_on_them_e": 0.91, "B3LYP-D4_bonds_to_the_centre_Å": {"H₂O": [2.196, 2.199, 2.2, 2.203, 2.204, 2.215]}, "ωB97M-V_chemical_potential_less_that_with_no_outer_waters_kJ_per_mol": -68.6}, {"hydrogen_bonds_given_to_the_outer_waters": 12, "hydrogen_bonds_taken_from_them": 2, "ωB97M-V_charge_on_them_e": 0.98, "B3LYP-D4_bonds_to_the_centre_Å": {"H₂O": [2.168, 2.185, 2.198, 2.198, 2.219, 2.233]}, "ωB97M-V_chemical_potential_less_that_with_no_outer_waters_kJ_per_mol": -74.7}]}, {"species": "C₃H₄N₂", "spin": "singlet", "the_ligands'_movable_protons_are_on": {"ring N": 1}, "most_positive_proton": {"on": "N", "ωB97M-V_charge_e": 0.366, "B3LYP-D4_bond_length_Å": 1.018}, "ωB97M-V_most_negative_donor's_charge_e": -0.34, "ωB97M-V_levels_eV": {"highest filled": -9.419, "lowest empty": 1.356}, "ωB97M-V_dipole_D": 3.29, "ωB97M-V_SMD_solvation_energy_kJ_per_mol": -28.4, "CCSD_T1_diagnostic": 0.012, "B3LYP-D4_zero_point_energy_kJ_per_mol": 186.8, "symmetry_number": 1, "searched": {"relaxations by the learned potential": 132, "constitutions ranked by DFT": 1, "forms that DFT began to relax": 1}, "its_clusters_with_outer_waters": [{"hydrogen_bonds_given_to_the_outer_waters": 1, "hydrogen_bonds_taken_from_them": 2, "ωB97M-V_charge_on_them_e": -0.06, "ωB97M-V_chemical_potential_less_that_with_no_outer_waters_kJ_per_mol": 16.0}, {"hydrogen_bonds_given_to_the_outer_waters": 1, "hydrogen_bonds_taken_from_them": 2, "ωB97M-V_charge_on_them_e": -0.07, "ωB97M-V_chemical_potential_less_that_with_no_outer_waters_kJ_per_mol": 16.1}, {"hydrogen_bonds_given_to_the_outer_waters": 1, "hydrogen_bonds_taken_from_them": 2, "ωB97M-V_charge_on_them_e": -0.06, "ωB97M-V_chemical_potential_less_that_with_no_outer_waters_kJ_per_mol": 13.5}]}, {"species": "[In(C₃H₄N₂)(H₂O)₅]³⁺", "spin": "singlet", "coordination_number": 6, "shape": "octahedral", "opposite_each_other": ["H₂O and H₂O", "H₂O and H₂O", "H₂O and ring N of C₃H₄N₂"], "bonds_to_the_centre": [{"donor": "ring N of C₃H₄N₂", "B3LYP-D4_lengths_Å": [2.173], "ωB97M-V_bond_orders": [0.44]}, {"donor": "H₂O", "B3LYP-D4_lengths_Å": [2.199, 2.208, 2.211, 2.217, 2.225], "ωB97M-V_bond_orders": [0.32, 0.32, 0.32, 0.32, 0.3]}], "ωB97M-V_charges_e": {"In": 1.71, "C₃H₄N₂": 0.31, "H₂O, on average": 0.2}, "the_ligands'_movable_protons_are_on": {"ring N": 1}, "most_positive_proton": {"on": "O", "ωB97M-V_charge_e": 0.45, "B3LYP-D4_bond_length_Å": 0.974}, "ωB97M-V_levels_eV": {"highest filled": -10.257, "lowest empty": -0.132}, "ωB97M-V_dipole_D": 12.36, "ωB97M-V_SMD_solvation_energy_kJ_per_mol": -1820.9, "CCSD_T1_diagnostic": 0.0127, "B3LYP-D4_zero_point_energy_kJ_per_mol": 517.9, "symmetry_number": 4, "searched": {"relaxations by the learned potential": 528, "constitutions ranked by DFT": 23, "forms that DFT began to relax": 11}, "other_forms": [{"form": "[In(C₃H₄N₂)(H₂O)₆]³⁺", "spin": "singlet", "shape": "pentagonal bipyramidal", "donors": {"ring N of C₃H₄N₂": 1, "H₂O": 6}, "the_ligands'_movable_protons_are_on": {"ring N": 1}, "free_energy_above_it_with_no_outer_waters_kJ_per_mol": {"ωB97M-V": 17.2, "PBE0-D3(BJ)": 22.8, "r²SCAN-D4": 14.7, "LC-ωPBE-D3(BJ)": 25.4}}], "B3LYP-D4_harmonic_wavenumbers_cm⁻¹": "119i 33 53 56 87 93 94 98 104 118 123 127 136 138 162 169 206 225 314 335 367 370 388 458 465 481 483 496 583 626 633 664 673 674 695 699 787 905 920 946 963 1057 1075 1139 1210 1293 1397 1444 1529 1563 1570 1577 1578 1582 1590 3268 3275 3285 3562 3714 3715 3716 3717 3720 3788 3790 3790 3791 3792", "B3LYP-D4_atoms_Å": "In 0.000 0.000 0.000; C 0.269 3.469 -2.534; C 1.606 3.471 -2.144; C 1.738 2.374 -1.283; N 0.555 1.750 -1.163; N -0.324 2.427 -1.927; H -0.297 4.126 -3.192; H 2.378 4.175 -2.444; H 2.609 2.002 -0.747; O -0.534 1.186 1.788; O 2.011 -0.269 0.849; O -0.697 -1.739 1.168; O 0.551 -1.424 -1.608; O -2.056 0.238 -0.818; H -1.295 2.118 -1.986; H -1.178 0.770 2.388; H -0.860 2.088 1.618; H 2.474 -1.078 0.567; H 2.062 -0.247 1.821; H -1.493 -2.174 0.813; H -0.036 -2.444 1.295; H 0.063 -2.266 -1.600; H 0.491 -1.080 -2.517; H -2.389 -0.499 -1.360; H -2.748 0.433 -0.161", "forms_compared_with_outer_waters": {"about": "Each is from its own search, and as DFT left it. Their free energies are by ωB97M-V and the learned potential's vibrations, and are unsure by about 10 kJ/mol. ", "forms": [{"form": "[In(C₃H₄N₂)(H₂O)₅]³⁺", "spin": "singlet", "shape": "octahedral", "donors": {"ring N of C₃H₄N₂": 1, "H₂O": 5}, "the_ligands'_movable_protons_are_on": {"ring N": 1}, "free_energy_kJ_per_mol": 0}, {"form": "[In(C₃H₄N₂)(H₂O)₆]³⁺", "spin": "singlet", "shape": "pentagonal bipyramidal", "donors": {"ring N of C₃H₄N₂": 1, "H₂O": 6}, "the_ligands'_movable_protons_are_on": {"ring N": 1}, "free_energy_kJ_per_mol": 13}]}, "its_clusters_with_outer_waters": [{"hydrogen_bonds_given_to_the_outer_waters": 10, "hydrogen_bonds_taken_from_them": 3, "ωB97M-V_charge_on_them_e": 0.82, "B3LYP-D4_bonds_to_the_centre_Å": {"ring N of C₃H₄N₂": [2.212], "H₂O": [2.2, 2.203, 2.204, 2.215, 2.215]}, "ωB97M-V_chemical_potential_less_that_with_no_outer_waters_kJ_per_mol": -62.8}], "the_first_cluster's_B3LYP-D4_atoms_Å": "In 0.000 0.000 0.000; C 0.347 3.890 -1.889; C 1.713 3.724 -1.679; C 1.833 2.483 -1.034; N 0.620 1.939 -0.865; N -0.267 2.803 -1.390; H -0.225 4.692 -2.350; H 2.511 4.408 -1.955; H 2.720 1.959 -0.685; O -0.506 0.990 1.916; O 2.070 -0.368 0.658; O -0.533 -1.916 0.950; O 0.415 -1.106 -1.874; O -2.024 0.536 -0.678; H -1.262 2.585 -1.365; H -1.142 0.428 2.444; H -0.939 1.884 1.791; H 2.187 -1.331 0.852; H 2.241 0.130 1.517; H -1.314 -2.391 0.554; H 0.249 -2.527 0.946; H -0.339 -1.725 -2.100; H 0.462 -0.479 -2.658; H -2.231 0.322 -1.630; H -2.755 0.157 -0.114; O 2.167 1.077 2.852; H 1.197 1.179 2.771; H 2.309 0.552 3.675; O 2.448 -3.052 -1.785; H 1.775 -2.349 -1.922; H 2.166 -3.786 -2.352; O -1.708 -2.583 -2.538; H -2.176 -2.821 -1.699; H -1.622 -3.398 -3.054; O 0.198 0.590 -3.900; H -0.781 0.488 -3.877; H 0.469 0.257 -4.769; O -3.817 -0.622 0.926; H -3.369 -0.620 1.810; H -4.721 -0.302 1.065; O -2.417 -0.057 -3.253; H -2.316 -1.036 -3.175; H -3.278 0.100 -3.669; O -2.787 -2.925 -0.081; H -3.164 -3.746 0.270; H -3.358 -2.187 0.249; O -1.587 3.390 1.548; H -2.017 3.750 2.340; H -2.291 3.351 0.881; O -2.736 -0.852 5.720; H -2.942 -1.743 6.046; H -2.013 -0.546 6.290; O -2.156 -0.737 3.068; H -2.337 -0.817 4.039; H -1.633 -1.514 2.805; O 1.888 -3.074 0.850; H 2.153 -3.261 -0.088; H 2.325 -3.732 1.411; O 2.655 -0.411 5.134; H 2.384 -1.339 5.046; H 2.182 -0.094 5.920"}], "notes_on_the_results": {"doubts": ["[In(C₃H₄N₂)(H₂O)₅]³⁺: It has an imaginary wavenumber of 119i cm⁻¹, which was counted as real, so it may not be a minimum."]}, "run_times": ["a search by a learned potential (OrbMol-v2, with a cheap continuum), with single points by B3LYP-D4 in C-PCM water in PySCF, 4 runs (3 to 31 atoms): 18 to 784 s each on 8 vCPUs (AMD EPYC).", "relaxation of the likeliest forms by B3LYP-D4 in C-PCM water, in PySCF, 4 runs (19 to 28 atoms): 99 to 855 s each on 8 vCPUs (AMD EPYC, Intel Xeon).", "a search by a learned potential (OrbMol-v2, with a cheap continuum), with single points and forces by B3LYP-D4 in C-PCM water in PySCF, 3 runs (25 to 31 atoms): 411 to 880 s each on 8 vCPUs (AMD EPYC).", "relaxation of the likeliest forms by B3LYP-D4 in C-PCM water, in PySCF, 2 runs (3 to 9 atoms): 17 to 26 s each on 4 vCPUs (AMD EPYC).", "vibrations by B3LYP-D4 in C-PCM water, in PySCF, 2 runs (3 to 9 atoms): 5 to 80 s each on 4 vCPUs (AMD EPYC, Intel Xeon).", "def2-TZVPD single points in PySCF, in four functionals in SMD water, and in ωB97M-V also in C-PCM and a vacuum, 10 runs (3 to 28 atoms): 11 to 1,543 s each on 4 vCPUs (AMD EPYC, Intel Xeon).", "vibrations by B3LYP-D4 in C-PCM water, in PySCF, 5 runs (19 to 28 atoms): 238 to 1,218 s each on 16 vCPUs (AMD EPYC, Intel Xeon).", "a search of outer waters by a learned potential (OrbMol-v2, with a cheap continuum), 9 runs (45 to 64 atoms): 778 to 1,440 s each on 32 vCPUs (AMD EPYC, Intel Xeon).", "relaxation with outer waters by B3LYP-D4 in C-PCM water, in PySCF, 8 runs (45 to 61 atoms): 387 to 1,228 s each on 16 vCPUs (AMD EPYC, Intel Xeon).", "def2-TZVPD single points in PySCF, in three functionals in SMD water, 5 runs (45 to 55 atoms): 629 to 1,727 s each on 16 vCPUs (AMD EPYC).", "def2-TZVPD single points in PySCF, in three functionals in SMD water, 4 runs (61 to 64 atoms): 846 to 1,116 s each on 32 vCPUs (AMD EPYC, Intel Xeon).", "vibrations with outer waters by B3LYP-D4 in C-PCM water, in PySCF, 10 runs (45 to 61 atoms): 1,292 to 2,316 s each on 32 vCPUs (AMD EPYC, Intel Xeon).", "relaxation of the likeliest forms by B3LYP-D4 in C-PCM water, in PySCF (31 atoms): 535 s on 16 vCPUs (Intel Xeon).", "relaxation with outer waters by B3LYP-D4 in C-PCM water, in PySCF (64 atoms): 1,057 s on 32 vCPUs (AMD EPYC)."]}